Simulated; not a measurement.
{"formula": "RbPbCuS2", "space_group": "P2/c", "property": "Bader charges", "method": {"name": "r²SCAN+rVV10, with Bader's analysis of the density", "program": "our DFT code", "known_error": "In our tests on over 100 crystals, our DFT code's and VASP's mean charges of an element differed by 0.01 e in the median, and by about 0.3 e at most, in perchlorates, where our DFT code's match a calculation with all the electrons."}, "notes": ["A Bader charge is not an oxidation state: in a salt it's usually smaller, and in an alloy it also counts how the atoms share the space.", "Our own script averages the atoms' charges, and gives any maximum of the density on a bond between two like atoms of a non-metal or metalloid to those atoms.", "The values leave out spin–orbit coupling.", "The remaining notes are on the crystal's structure and ground state.", "r²SCAN+rVV10 puts Cu's and Ag's filled d levels too high, so such a compound's gap is typically 0.6 to 1.1 eV too narrow, and can close.", "With spin–orbit coupling a gap in r²SCAN+rVV10 is usually too narrow, so it needn't be nearer the real one than the gap without."], "structure": {"cell": {"a": 7.705, "b": 4.918, "c": 8.028, "beta": 110.28}, "sites": [["Rb", "2e", 0, 0.2588, 0.25], ["Pb", "2f", 0.5, 0.9102, 0.25], ["Cu", "2b", 0.5, 0.5, 0], ["S", "4g", 0.2713, 0.2507, 0.9975]], "relaxed_in": "r²SCAN+rVV10", "starting_structure": "a calculated one from the Alexandria database"}, "values": {"mean_charges_e": {"Rb": 0.82, "Pb": 0.9, "Cu": 0.32, "S": -1.02}, "mean_basin_volumes_Å3": {"Rb": 29.0, "Pb": 27.1, "Cu": 17.1, "S": 34.6}}, "ground_state": {"method": "r²SCAN+rVV10", "program": "our DFT code", "energy_above_hull_meV_per_atom": 54, "magnetic_order": "none"}, "run_times": {"this_property": ["Our DFT code, r²SCAN+rVV10 single point with Bader charges (10 atoms, 144 k-points): 15 s on 16 vCPUs (Intel Xeon)."]}}